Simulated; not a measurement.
{"formula": "NbNiGa", "space_group": "P-6m2", "property": "plasma frequency and Fermi velocity", "method": {"name": "r²SCAN", "program": "The DFT code and BoltzTraP2 26.3.1", "known_error": "In our tests on 28 metals, its plasma frequencies missed the measured ones by 13% in the median and were mostly too high, most of all in the magnets Fe and FeSn, at 1.7 and 2.6 times the measured."}, "notes": ["BoltzTraP2 interpolated the bands from 980 irreducible k-points. The sums over the Fermi surface are at 300 K, without spin–orbit coupling, averaged over magnetic domains. The plasma frequency is Drude's, unscreened. All electrons are taken to have one mean free path λ, which isn't calculated. Correlations that make electrons heavier are left out.", "These are the figures of the magnetic order that is given, and can change much with that order."], "caution": "The crystal's structure or ground state is in some doubt; see the notes after the results.", "values": {"plasma_frequency_eV": 2.86, "rms_fermi_velocity_1e5_m_per_s": 2.99, "resistivity_times_mean_free_path_1e-16_ohm_m2": 20.3, "lowest_plasma_frequency_eV": 2.27, "highest_plasma_frequency_eV": 3.77, "resistivity_times_mean_free_path_along_best_axis_1e-16_ohm_m2": 11.7, "resistivity_times_mean_free_path_along_worst_axis_1e-16_ohm_m2": 32.2}, "structure": {"cell": {"a": 4.153, "c": 2.86}, "sites": [["Nb", "1a", 0, 0, 0], ["Ni", "1d", "1/3", "2/3", 0.5], ["Ga", "1f", "2/3", "1/3", 0.5]], "relaxed_in": "r²SCAN", "starting_structure": "a calculated one from the Alexandria database"}, "ground_state": {"method": "r²SCAN", "program": "dft", "energy_above_hull_meV_per_atom": 83, "magnetic_order": "antiferromagnetic", "kind_of_order_is_decided_in_this_method": false}, "notes_on_the_results": {"notes": ["The plasma frequency is 2.27 eV in the ab plane and 3.77 along c, with a root mean square of 2.86. On their own k-mesh, these sums have 0.50 states per eV and atom at the Fermi level.", "The resistivity times λ is 32.2 × 10⁻¹⁶ Ω m² in the ab plane and 11.7 along c, with a harmonic mean of 20.3.", "The remaining notes are on the crystal's structure and ground state.", "The crystal lies 83 meV per atom above another structure of this formula, one from Alexandria in space group F-43m.", "The magnetic order is undecided, since the lowest states are too close to rank with confidence. DFT often gives a metal weak moments that the real one lacks, so this one's may not be real."]}, "run_times": {"this_property": ["r²SCAN single point with band energies, 5 runs (6 atoms, 2,944 k-points, spin-polarised): from 31 s (bands at 162 k-points) to 1.8 min (bands at 980 k-points) on 16 vCPUs (Intel Xeon), summing to 4.9 min.", "BoltzTraP2, band interpolation and Boltzmann transport, 3 runs (6 atoms, 12 bands): from 3 s (162 irreducible k-points) to 12 s (980 irreducible k-points) on 4 vCPUs, summing to 18 s.", "Together these used 79 vCPU-minutes."]}}